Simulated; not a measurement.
{"formula": "Ca3Pd4Al4", "space_group": "Immm", "property": "orbital make-up of the electronic states", "method": {"name": "r²SCAN, with Löwdin's projections of the states", "program": "our DFT code", "known_error": "In our tests on 61 crystals, our DFT code and VASP agreed within 0.05 eV on a centre and 1 point on a share nine times in ten, but another choice of orbitals often changes a share by 10 to 60% of itself, and typically moves a centre by 0.1 eV, or by 0.3 for an early metal's d and 0.7 for a metal's p."}, "notes": ["Our DFT code projects the states on free atoms' orbitals, made orthogonal by Löwdin's method, and our own script averages over energy, so counts and shares are approximate.", "A shell's centre is the mean energy of the middle 80% of its filled states, over all its element's atoms, and its marks are the means around their 10% and 90% points. Its count includes its share of the bonds, so a formally empty shell has one too.", "Energies are from the Fermi level, and states are counted down to −12 eV, or −17 for Al 3p. A shell may have gaps between its marks, so its centre is a mean and needn't be a level. Weight in a distant band can pull a mark far out, and the centre too.", "Densities of states are of both spins, and are converged to about 5%, except beside narrow peaks and in dips. Those at the Fermi level are averaged over about 0.1 eV, so beside a steep edge they take in its tail.", "The rest of the states lies in shells that aren't named, such as most elements' outer s, or in no orbital, as between the atoms. Most metals' empty p shells aren't projected on, so their neighbours' counts and shares take in part of that weight.", "The empty d shell of Ca is projected on for the shares, and not for the counts.", "The d shell of Ca is wide enough to take in part of the neighbours' states, so its weight at the Fermi level can be too high."], "structure": {"cell": {"a": 4.255, "b": 7.204, "c": 13.915}, "sites": [["Ca", "2a", 0, 0, 0], ["Ca", "4j", 0.5, 0, 0.3813], ["Pd", "4h", 0, 0.1986, 0.5], ["Pd", "4i", 0, 0, 0.217], ["Al", "8l", 0, 0.3066, 0.3214]], "relaxed_in": "r²SCAN", "starting_structure": "a calculated one from the Alexandria database"}, "values": {"filled_shells": {"Pd 4d": {"electrons_per_atom": 9.5, "centre_eV": -3.34, "lower_mark_eV": -4.5, "upper_mark_eV": -2.2}, "Al 3p": {"electrons_per_atom": 2.4, "centre_eV": -2.72, "lower_mark_eV": -5.9, "upper_mark_eV": -0.4}}, "states_at_the_fermi_level_per_eV_per_atom": 0.39, "mean_states_per_eV_per_atom_in_ranges_from_the_fermi_level": {"−1.5 to 0 eV": 0.42, "−0.3 to 0 eV": 0.43, "0 to 0.3 eV": 0.38, "0 to 1.5 eV": 0.41}, "shares_at_the_fermi_level_percent": {"Al 3p": 49, "Ca 3d": 20, "Pd 4d": 14, "the rest": 17}, "states_at_the_fermi_level_per_eV_per_atom_of_its_element": {"Ca 3d": 0.29, "Pd 4d": 0.16, "Al 3p": 0.53}}, "ground_state": {"method": "r²SCAN", "program": "our DFT code", "energy_above_hull_meV_per_atom": 46, "magnetic_order": "none"}, "notes_on_the_results": {"notes": ["Within 1.5 eV of the Fermi level the density of states, per eV and atom and averaged over about 0.1 eV, is highest (0.51) at +1.00 eV. Within 1.5 eV of the Fermi level it is lowest (0.32) at +0.50 eV."]}, "run_times": {"this_property": ["Our DFT code, r²SCAN single point with density of states, 2 runs (11 atoms, 9×9×9 k-mesh, 16×16×16 k-mesh for the density of states): 54 to 74 s each on 16 vCPUs (AMD EPYC).", "Of these, the runs added for the analysis of the shells (methods run: r²SCAN) used 20 vCPU-minutes.", "Of these, the runs added for the analysis of the Fermi level (methods run: r²SCAN) used 14 vCPU-minutes.", "A calculation may also rest on runs that weren't added for it."]}}